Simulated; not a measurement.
{"formula": "Tl2NiBr5", "space_group": "I4mm", "property": "magnetic ordering temperature, exchange couplings and magnons", "method": {"name": "r²SCAN+U+rVV10 (U = 2.4 eV on Ni) fit to collinear orders' energies, with a classical Monte Carlo", "program": "The DFT code and UppASD 6.0.2", "known_error": "On oxides and fluorides with a U it was mostly too low, and came within a quarter of the measured ordering temperature for 7 of 9 in our first test but only 1 of 11 in a second, where it gave 0.1 to 2 times the measured one, and it was far too high for a ferromagnetic iodide."}, "notes": ["The couplings are from the energies of collinear orders, with the relaxed crystal held. 12 runs were made, in cells of up to 32 atoms. The k-meshes have 18 to 48 points.", "The Curie–Weiss temperature is much rougher than an ordering temperature, and can have the wrong sign where couplings compete.", "With the same couplings, quantum spins S would have mean-field and Curie–Weiss temperatures (S + 1)/S times as large as these classical ones.", "With a U the couplings and magnons may still be too strong. Classical spins order too low, which can hide that in the temperature.", "The values leave out spin–orbit coupling.", "The remaining notes are on the crystal's structure and ground state.", "In our tests on five chlorides and bromides, the gap in r²SCAN with a U was up to 1.5 eV too narrow.", "r²SCAN+U+rVV10 can choose the wrong magnetic order, or give one to a crystal that really has none."], "caution": "Some of these results are doubtful; see the notes after them.", "structure": {"cell": {"a": 7.542, "c": 8.721}, "sites": [["Tl", "4b", 0, 0.5, 0], ["Ni", "2a", 0, 0, 0.2177], ["Br", "2a", 0, 0, 0.9392], ["Br", "8c", 0.2235, 0.2235, 0.2568]], "relaxed_in": "r²SCAN+U+rVV10 (U = 2.4 eV on Ni)", "starting_structure": "a calculated one from the Alexandria database"}, "values": {"curie_temperature_K": null}, "ground_state": {"method": "r²SCAN+U+rVV10", "program": "dft", "energy_above_hull_meV_per_atom": 136, "magnetic_order": "ferromagnetic"}, "notes_on_the_results": {"notes": ["The fit is too poor for any of the figures below to be given as a value. Such a misfit comes from couplings of more than two spins, from orbitals that are filled differently in different orders, or from longer couplings than could be fitted.", "They are fitted to E = −Σ J e·e over pairs of unit vectors, so a positive J favours parallel spins. There are 3 couplings, out to 8.7 Å, which take in those of longer bonds. Of the couplings, 1 is too small to tell from none, and taken as none. The fit misses the energies by 1.6 meV per spin, where those energies span 20 meV per spin. The spins are Ni 1.0 μB, as their shares of the net moment when all are parallel.", "The chief couplings in meV, each with the first atom's number of such neighbours: Ni–Ni +2.30 (8 at 6.89 Å), +1.01 (4 at 7.54 Å).", "All of one atom's couplings add up to: Ni +22.4 meV.", "In the model this order is stable against every small turn, so no spiral, canting or other order lies lower.", "In a classical Monte Carlo (UppASD) it orders at 69 K, against 87 K in mean field. The Curie–Weiss temperature is +87 K for these classical spins.", "Magnons, by UppASD's linear spin-wave theory without anisotropy: their band is 73 meV wide, and the stiffness D of ħω = Dq² is 367 meV Å². That is an exchange stiffness A of 0.59 pJ/m."]}, "run_times": {"this_property": ["r²SCAN+U+rVV10 single point, 10 runs (spin-polarised): from 15 s (16 atoms, 48 k-points) to 34 s (32 atoms, 3×3×3 k-mesh) on 16 vCPUs, summing to 3.7 min.", "r²SCAN+U+rVV10 single point, 2 runs (16 atoms, 36 k-points, spin-polarised): 28 to 36 s each on 4 vCPUs (Intel Xeon).", "UppASD, classical Heisenberg Monte Carlo temperature scan with the model's ground state and spin waves (1 spin and 6 couplings per cell, supercells of some thousands of spins): 22 s on 16 vCPUs (AMD EPYC).", "Together these used 70 vCPU-minutes."]}}